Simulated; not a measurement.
{"formula": "FeAu3", "space_group": "P4/mmm", "property": "plasma frequency and Fermi velocity", "method": {"name": "r²SCAN", "program": "The DFT code and BoltzTraP2 26.3.1", "known_error": "In our tests on 28 metals, its plasma frequencies missed the measured ones by 13% in the median and were mostly too high, most of all in the magnets Fe and FeSn, at 1.7 and 2.6 times the measured."}, "notes": ["BoltzTraP2 interpolated the bands from 4996 irreducible k-points. The sums over the Fermi surface are at 300 K, without spin–orbit coupling. The plasma frequency is Drude's, unscreened. All electrons are taken to have one mean free path λ, which isn't calculated. Correlations that make electrons heavier are left out.", "These are the figures of the magnetic order that is given, and can change much with that order.", "The remaining notes are on the crystal's structure and ground state.", "r²SCAN puts the magnetic metals Cr, Fe and Co too low in energy beside many of their compounds, so one that has been made can seem unstable, most of all where that element is among its competing phases.", "r²SCAN can give a metal moments that are too large, or that the real one lacks, and can choose the wrong order."], "caution": "The crystal's structure or ground state is in some doubt; see the notes after the results.", "structure": {"cell": {"a": 2.853, "c": 8.046}, "sites": [["Fe", "1a", 0, 0, 0], ["Au", "1b", 0, 0, 0.5], ["Au", "2h", 0.5, 0.5, 0.2284]], "relaxed_in": "r²SCAN", "starting_structure": "a calculated one from the Alexandria database"}, "values": {"plasma_frequency_eV": 5.57, "rms_fermi_velocity_1e5_m_per_s": 6.47, "resistivity_times_mean_free_path_1e-16_ohm_m2": 11.2, "lowest_plasma_frequency_eV": 3.86, "highest_plasma_frequency_eV": 6.25, "resistivity_times_mean_free_path_along_best_axis_1e-16_ohm_m2": 8.89, "resistivity_times_mean_free_path_along_worst_axis_1e-16_ohm_m2": 23.9}, "ground_state": {"method": "r²SCAN", "program": "dft", "energy_above_hull_meV_per_atom": 38, "magnetic_order": "antiferromagnetic"}, "notes_on_the_results": {"notes": ["The plasma frequency is 6.25 eV in the ab plane and 3.86 along c, with a root mean square of 5.57. On their own k-mesh, these sums have 0.46 states per eV and atom at the Fermi level.", "The resistivity times λ is 8.89 × 10⁻¹⁶ Ω m² in the ab plane and 23.9 along c, with a harmonic mean of 11.2.", "The remaining notes are on the crystal's structure and ground state.", "The crystal's relaxation moved far from the starting structure.", "The crystal's relaxation began in space group Pmmm with 4 atoms in the primitive cell, and ended within 0.03 Å of the higher symmetry of space group P4/mmm."]}, "run_times": {"this_property": ["r²SCAN single point with band energies, 23 runs (8 atoms, 1,632 k-points, spin-polarised): from 23 s to 72 s (both of those: bands at 454 k-points) on 16 vCPUs, summing to 16 min.", "BoltzTraP2, band interpolation and Boltzmann transport, 4 runs (8 atoms, 20 bands): from 29 s (122 irreducible k-points) to 48 s (1,904 irreducible k-points) on 4 vCPUs (AMD EPYC), summing to 2.5 min.", "BoltzTraP2, band interpolation and Boltzmann transport (8 atoms, 20 bands, 4,996 irreducible k-points): 1.7 min on 32 vCPUs (Intel Xeon).", "Together these used 5.4 vCPU-hours."]}}